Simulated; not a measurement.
{"material": "amorphous As₃₀Ge₃₀Te₂₈Se₁₂", "nominal_atomic_percent": {"As": 30.0, "Ge": 30.0, "Se": 12.0, "Te": 28.0}, "how_its_cells_were_made": "A learned potential (a NEP) cooled 6 melts of about 100 atoms (starting temperature 1200 K) at 0.7 K/ps, under 0.3 GPa, and another, PET-MAD, annealed them. VASP, in r²SCAN+rVV10 without spin, then relaxed each glass's atoms and volume at 0 K. The melts were cooled under a load, which was chosen to bring six trial glasses near their measured densities. So fast a quench leaves more disorder than a real glass has, and the composition may really crystallise or unmix.", "cell": "Number 1 of 6. One cell's values scatter about the glass's.", "atoms_in_the_cell": {"As": 30, "Ge": 30, "Se": 12, "Te": 28}, "structure": {"method": "A learned potential's quench, last relaxed in r²SCAN+rVV10 by our DFT code.", "cubic_cell_side_angstrom": 14.335, "positions_angstrom": {"As": [[11.58, 0.53, 8.15], [13.08, 8.82, 4.62], [5.58, 10.6, 11.55], [13.19, 14.26, 4.75], [13.91, 7.36, 2.85], [1.96, 1.51, 5.4], [9.92, 8.2, 2.1], [0.26, 2.98, 0.43], [2.53, 3.93, 5.45], [1.16, 4.52, 7.4], [0.72, 11.89, 6.4], [14.15, 3.55, 2.79], [10.34, 5.89, 11.66], [4.51, 12.48, 10.29], [1.18, 9.06, 2.06], [2.33, 4.39, 0.42], [5.08, 7.24, 12.06], [8.1, 6.32, 10.67], [2.07, 12.22, 2.97], [14.27, 11.17, 2.31], [8.02, 13.47, 0.09], [9.54, 0.86, 0.87], [4.57, 3.95, 6.9], [1.79, 6.87, 6.92], [13.57, 1.24, 6.84], [3.01, 7.94, 13.19], [3.35, 3.33, 12.81], [3.11, 9.91, 11.72], [4.3, 4.17, 9.41], [3.9, 3.4, 2.14]], "Ge": [[1.96, 7.46, 9.3], [10.76, 8.13, 4.42], [2.19, 4.11, 10.76], [13.06, 11.41, 7.84], [4.67, 1.46, 7.04], [0.48, 1.28, 3.46], [8.47, 7.33, 6.69], [4.09, 11.35, 1.59], [5.5, 5.44, 1.81], [4.19, 6.63, 9.78], [9.53, 3.68, 12.37], [13.76, 7.4, 6.51], [9.63, 14.11, 3.05], [14.17, 11.29, 14.18], [1.03, 9.7, 9.92], [4.0, 8.11, 4.65], [6.08, 13.47, 1.88], [6.46, 9.56, 9.43], [9.95, 11.85, 0.41], [11.17, 1.24, 4.33], [12.84, 3.62, 11.6], [6.62, 12.94, 9.11], [7.41, 9.18, 2.92], [12.11, 7.89, 1.25], [8.93, 5.51, 3.34], [4.17, 8.85, 0.9], [7.94, 2.6, 1.55], [7.58, 0.24, 12.12], [11.48, 10.46, 11.83], [0.73, 13.9, 7.84]], "Se": [[10.63, 11.95, 2.71], [7.48, 13.61, 3.89], [9.49, 9.49, 5.88], [10.28, 5.94, 5.45], [11.26, 2.04, 12.41], [0.84, 6.05, 10.85], [6.81, 11.09, 7.64], [1.88, 9.43, 4.32], [8.44, 12.86, 10.64], [6.52, 8.44, 0.71], [3.53, 6.95, 2.42], [5.41, 7.87, 8.13]], "Te": [[9.3, 9.84, 13.25], [0.46, 2.13, 10.76], [13.35, 5.07, 13.76], [8.83, 4.73, 0.33], [10.83, 12.54, 7.09], [5.55, 1.79, 0.77], [11.57, 3.22, 2.64], [13.82, 12.82, 9.93], [6.85, 6.88, 4.42], [7.04, 0.75, 7.75], [7.81, 2.75, 10.65], [2.95, 0.56, 8.84], [7.74, 3.15, 4.05], [2.43, 10.47, 7.72], [8.07, 4.82, 8.53], [1.67, 0.06, 1.46], [13.33, 8.85, 13.36], [11.71, 4.96, 9.66], [4.93, 14.25, 12.13], [13.13, 4.86, 6.29], [12.84, 8.86, 8.62], [12.04, 12.8, 13.33], [10.18, 2.11, 6.55], [8.91, 8.65, 9.8], [5.46, 4.88, 13.15], [5.24, 10.48, 3.97], [2.27, 11.96, 13.21], [4.22, 0.51, 4.69]]}}, "density": {"method": "The volume that VASP's r²SCAN+rVV10 gave after the learned potential's quench.", "known_error": "It was about 4% under the measured density in 32 chalcogenide glasses and films.", "g_per_cm3": 5.04}, "thermal_conductivity": {"method": "Calculated by the harmonic theory of Allen and Feldman, in r²SCAN+rVV10 without spin, by our plane-wave PAW DFT code. That relaxed the cell's atoms again at its volume, to 0.003 eV/Å, and found its force constants by perturbation theory, at 300 eV and Γ. They were interpolated to 4×4×4 wavevectors. The long-ranged forces of the Born charges are left out in this cell, where the filled and empty levels at that k-point, which may be a defect's, lie within 0.5 eV, and the levels there are smeared by 0.05 eV. A mode's diffusivity sums its couplings to the others by the heat flux, and we gave that sum's delta function a Gaussian's standard deviation of 0.38 meV, which is four spacings of the lower half of the modes. The modes have Bose–Einstein statistics, and the structure is frozen at every temperature. Anharmonicity, the long free paths of sound waves, any electrons' heat and a film's interfaces are left out.", "known_error": "It usually reads low, and it failed its check on changes. For about 35 chalcogenide glasses and films at room temperature, it gave a median of about 0.75 of the measured value, and 0.6 to 1.15 for eight in ten. Most bulk selenides read about 0.7, as did Ge₂Sb₂Te₅, the best-measured film, while one laboratory's films and two Te-rich glasses mostly read high. It followed the changes among bulk Ge–Ga–Se glasses, but among like tellurides it did worse than assuming none. Other temperatures are unchecked, and many such glasses soften or crystallise below 600 K.", "at_300_k_w_per_m_k": 0.146, "along_x_y_and_z_at_300_k_w_per_m_k": [0.161, 0.148, 0.129], "by_temperature_w_per_m_k": {"100 K": 0.134, "150 K": 0.141, "200 K": 0.144, "250 K": 0.145, "300 K": 0.146, "400 K": 0.147, "500 K": 0.147, "600 K": 0.148}}, "run_times": ["r²SCAN+rVV10 relaxation, perturbation theory and Allen–Feldman sums in our DFT code (100 atoms): 934 s on 16 vCPUs (AMD EPYC)."]}